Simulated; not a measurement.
{"case": "Bi in place of Sb at the interface of InAs on GaSb(001)", "method": "The results below are calculated by density functional theory, and not measured. Each follows the name of its functional. The learned potential PET-MAD relaxed 54 starting structures. From its lowest and displacements of the best, r²SCAN in our DFT code (PAW, 500 eV, Gaussian smearing of 0.1 eV) relaxed 12 to 0.02 eV/Å on a shifted 3×3 k-mesh, and gave the listed sites' values on 7×7. The cell keeps the clean superlattice's size. HSE06, also in our DFT code, ran on the whole cell at r²SCAN's structures. Its value is its difference from r²SCAN on 2×2, added to r²SCAN's. Taking that on 2×2 with another shift instead moves the energies and shifts that are given by up to 0.01 eV. Band edges are the bulk crystal's in the same functional, placed in the cell by the potential at its atoms. A site has spin only where a moment is given. Nothing has spin–orbit coupling.", "check_against_measurements": "Eight partition energies, of B, P and As between Si or Ge and SiGe and of Be and Zn at junctions on GaAs and InP, were compared with values worked out from measured concentrations, after scaling to the measured alloy where that differed. r²SCAN had the preferred side right in all eight and missed them by 0.05 eV (root mean square), and HSE06 by 0.07 eV, against 0.12 eV for guessing no preference. Arsenic was tested only against Ge, and the values on Si are means over two ordered alloys, of which that with 25% Ge gave P no preference. No measurement tested the segregation energies to the interface itself, the shifts, the offsets, any interstitial, any other dopant or host, or any other sort of junction.", "numerical_checks": "In 13 cases at such junctions, r²SCAN single points in VASP came within 0.02 eV of our DFT code's for one segregation energy each and any shift, and a finer k-mesh moved those by up to 0.02 eV. A longer search found no lower site for that energy. In eight more, with Li, Na, Cu, Br, Tl, Pb, Sc and Cd, r²SCAN in VASP came within 0.03 eV.", "limits": "This is one ordered interface at 0 K, with one dopant atom in each cell. It has no steps, dislocations, vacancies, clusters or second phases, which can dominate a real sample, and nothing tests whether so much of the dopant would dissolve.", "interface": "Calculated figures here are r²SCAN's, unless another method is named. The cell is a coherent (001) superlattice of 32 Å of GaSb and 29 Å of InAs, in the zinc-blende structure, at r²SCAN's lattice constant of GaSb (a = 6.132 Å). The InAs is stretched by 0.4% in the plane. Both interfaces have In–Sb bonds. In r²SCAN the clean cell has no gap on a k-mesh through Γ, so a small shift of the bands can move charge between the layers. The atoms and the period were relaxed in r²SCAN from the ideal lattice's sites. No intermixed or stepped interface was tried, and there are no dislocations.", "definitions": "The segregation energy is that of the cell with Bi on the lowest site found at the interface, less that with it on the lowest found in one side's interior, both in place of Sb. It is negative where the dopant prefers the interface, which reaches from about 4.1 Å under the boundary to 3.2 Å over it. The boundary is the height at which GaSb, below, meets InAs. The energies in sites count from that lowest site at the interface. Every cell is neutral and has one dopant, so in an interior too the dopants form a sheet. Its carriers can pass to the other side, 1 to 2 nm away, so that reference isn't a bulk crystal's at a set Fermi level. The shift is the rise that the dopant gives to the bands of InAs against those of GaSb, from the electrostatic potential at each side's deep atoms, followed along its slope to the boundary. Only one of the cell's two interfaces is doped. An offset is the edge of InAs less that of GaSb. It wasn't tried in place of Ga, In or As or as an interstitial, where it may lie lower.", "warnings": ["There is no value at a lower density, so how far the results are from a lone dopant's is untested."], "dopant_density_in_1e14_per_cm2": 1.33, "segregation_energy_eV": {"from the interior of GaSb": {"r2SCAN": 0.0, "HSE06": 0.0}}, "band_offset_shift_eV": {"r2SCAN": 0.0, "HSE06": 0.0}, "lowest_site_at_the_interface": {"relaxed_in": "r2SCAN", "place": "the third atomic layer of GaSb", "sort": "in place of Sb", "height_over_the_boundary_A": -3.9, "neighbours": "4 Ga at 2.71 to 2.72 Å", "replaces_atom": 73}, "band_offsets_eV": {"r2SCAN": {"clean": {"valence": -0.4, "conduction": -0.77}, "doped": {"valence": -0.4, "conduction": -0.77}}, "HSE06": {"clean": {"valence": -0.42, "conduction": -0.87}, "doped": {"valence": -0.42, "conduction": -0.87}}}, "sites": [{"relaxed_in": "r2SCAN", "place": "the interior of GaSb", "sort": "in place of Sb", "height_over_the_boundary_A": -16.2, "neighbours": "4 Ga at 2.71 Å", "replaces_atom": 41, "counts_as_the_interface": false, "energy_eV": {"r2SCAN": 0.0, "HSE06": 0.0}}, {"relaxed_in": "r2SCAN", "place": "the seventh atomic layer of GaSb", "sort": "in place of Sb", "height_over_the_boundary_A": -10.1, "neighbours": "4 Ga at 2.71 Å", "replaces_atom": 57, "counts_as_the_interface": false, "energy_eV": {"r2SCAN": 0.0}}, {"relaxed_in": "r2SCAN", "place": "the third atomic layer of GaSb", "sort": "in place of Sb", "height_over_the_boundary_A": -3.9, "neighbours": "4 Ga at 2.71 to 2.72 Å", "replaces_atom": 73, "counts_as_the_interface": true, "energy_eV": {"r2SCAN": 0.0, "HSE06": 0.0}, "band_offset_shift_eV": {"r2SCAN": 0.0, "HSE06": 0.0}}, {"relaxed_in": "r2SCAN", "place": "the first atomic layer of GaSb", "sort": "in place of Sb", "height_over_the_boundary_A": -0.9, "neighbours": "2 Ga at 2.71 Å and 2 In at 2.84 Å", "replaces_atom": 81, "counts_as_the_interface": true, "energy_eV": {"r2SCAN": 0.01, "HSE06": 0.0}, "band_offset_shift_eV": {"r2SCAN": 0.0, "HSE06": 0.0}}], "change_in_an_electrons_potential_energy": {"about": "In r²SCAN, with the dopant on that lowest site: the median over the other atoms in slices of 4 Å, against the deep atoms of GaSb.", "height_over_the_boundary_A": [-30, -26, -22, -18, -14, -10, -6, -2, 2, 6, 10, 14, 18, 22, 26, 28], "eV": [0.0, 0.0, 0.0, 0.0, 0.0, 0.0, 0.0, 0.0, 0.0, 0.0, 0.0, 0.0, 0.0, 0.0, 0.0, 0.0]}, "structures": {"about": "Cartesian positions in Å, both relaxed in r²SCAN. The doped one has the lowest site at the interface, and began from PET-MAD's relaxed structure. Atoms count from 1.", "cell": [[8.672, 0.0, 0.0], [0.0, 8.672, 0.0], [0.0, 0.0, 61.5355]], "boundary_z": 32.34, "clean": ["Sb -0.001 2.169 0.822", "Sb -0.002 6.504 0.822", "Sb 4.335 2.169 0.822", "Sb 4.335 6.505 0.823", "Ga -0.002 0.000 2.342", "Ga -0.001 4.337 2.342", "Ga 4.335 0.001 2.343", "Ga 4.334 4.337 2.342", "Sb 2.166 0.001 3.878", "Sb 2.167 4.337 3.879", "Sb 6.503 0.001 3.879", "Sb 6.503 4.337 3.878", "Ga 2.166 2.169 5.411", "Ga 2.167 6.505 5.411", "Ga 6.503 2.169 5.411", "Ga 6.502 6.505 5.411", "Sb -0.001 2.169 6.945", "Sb -0.001 6.505 6.944", "Sb 4.335 2.169 6.944", "Sb 4.335 6.505 6.945", "Ga -0.001 0.001 8.478", "Ga -0.001 4.337 8.478", "Ga 4.335 0.001 8.478", "Ga 4.335 4.337 8.478", "Sb 2.167 0.001 10.011", "Sb 2.167 4.337 10.012", "Sb 6.503 0.001 10.012", "Sb 6.503 4.337 10.011", "Ga 2.167 2.169 11.545", "Ga 2.167 6.505 11.545", "Ga 6.503 2.169 11.545", "Ga 6.503 6.505 11.545", "Sb -0.001 2.169 13.078", "Sb -0.001 6.505 13.078", "Sb 4.335 2.169 13.078", "Sb 4.335 6.505 13.078", "Ga -0.001 0.001 14.612", "Ga -0.001 4.337 14.612", "Ga 4.335 0.001 14.612", "Ga 4.335 4.337 14.612", "Sb 2.167 0.001 16.145", "Sb 2.167 4.337 16.145", "Sb 6.503 0.001 16.145", "Sb 6.503 4.336 16.145", "Ga 2.167 2.169 17.678", "Ga 2.167 6.505 17.678", "Ga 6.503 2.168 17.679", "Ga 6.503 6.504 17.678", "Sb 0.000 2.168 19.212", "Sb -0.001 6.504 19.212", "Sb 4.335 2.168 19.212", "Sb 4.335 6.504 19.212", "Ga 0.000 0.000 20.745", "Ga 0.000 4.336 20.745", "Ga 4.336 0.000 20.745", "Ga 4.336 4.336 20.745", "Sb 2.168 0.000 22.279", "Sb 2.168 4.336 22.279", "Sb 6.504 0.000 22.279", "Sb 6.504 4.336 22.279", "Ga 2.168 2.168 23.812", "Ga 2.168 6.504 23.812", "Ga 6.504 2.168 23.812", "Ga 6.504 6.504 23.812", "Sb 0.000 2.168 25.345", "Sb 0.000 6.504 25.345", "Sb 4.336 2.168 25.345", "Sb 4.336 6.504 25.345", "Ga 0.000 0.000 26.879", "Ga 0.000 4.336 26.879", "Ga 4.336 0.000 26.879", "Ga 4.336 4.336 26.879", "Sb 2.168 0.000 28.411", "Sb 2.168 4.336 28.412", "Sb 6.504 0.000 28.412", "Sb 6.504 4.336 28.412", "Ga 2.168 2.168 29.947", "Ga 2.168 6.504 29.948", "Ga 6.504 2.168 29.948", "Ga 6.504 6.504 29.948", "Sb 0.000 2.168 31.468", "Sb 0.000 6.504 31.467", "Sb 4.336 2.168 31.467", "Sb 4.336 6.504 31.468", "In 0.000 0.000 33.227", "In 0.000 4.336 33.226", "In 4.336 0.000 33.226", "In 4.335 4.336 33.227", "As 2.168 0.000 34.748", "As 2.167 4.336 34.749", "As 6.504 0.000 34.748", "As 6.504 4.336 34.748", "In 2.168 2.168 36.273", "In 2.168 6.504 36.273", "In 6.504 2.168 36.272", "In 6.503 6.504 36.273", "As -0.001 2.168 37.792", "As 0.000 6.504 37.792", "As 4.336 2.167 37.792", "As 4.336 6.504 37.792", "In 0.000 0.000 39.313", "In -0.001 4.336 39.313", "In 4.336 0.000 39.313", "In 4.336 4.335 39.313", "As 2.168 0.000 40.833", "As 2.168 4.335 40.833", "As 6.504 0.000 40.833", "As 6.503 4.336 40.833", "In 2.168 2.168 42.353", "In 2.168 6.503 42.353", "In 6.504 2.168 42.353", "In 6.504 6.504 42.353", "As 0.000 2.167 43.873", "As 0.000 6.503 43.873", "As 4.336 2.168 43.873", "As 4.336 6.504 43.873", "In 0.000 -0.001 45.393", "In 0.000 4.335 45.392", "In 4.336 0.000 45.393", "In 4.336 4.336 45.393", "As 2.168 0.000 46.912", "As 2.168 4.336 46.913", "As 6.504 0.000 46.913", "As 6.504 4.335 46.912", "In 2.168 2.168 48.432", "In 2.168 6.504 48.433", "In 6.504 2.168 48.433", "In 6.504 6.503 48.432", "As 0.000 2.167 49.952", "As -0.001 6.504 49.952", "As 4.336 2.168 49.952", "As 4.336 6.504 49.953", "In 0.000 -0.001 51.473", "In 0.000 4.336 51.472", "In 4.336 0.000 51.472", "In 4.335 4.336 51.473", "As 2.168 0.000 52.992", "As 2.167 4.336 52.993", "As 6.503 0.000 52.992", "As 6.504 4.336 52.992", "In 2.167 2.167 54.512", "In 2.168 6.504 54.512", "In 6.504 2.168 54.512", "In 6.503 6.504 54.512", "As -0.001 2.168 56.033", "As -0.001 6.504 56.033", "As 4.335 2.168 56.033", "As 4.335 6.504 56.033", "In -0.001 -0.001 57.552", "In -0.001 4.336 57.552", "In 4.335 0.000 57.552", "In 4.334 4.336 57.552", "As 2.167 0.000 59.077", "As 2.167 4.336 59.078", "As 6.503 0.000 59.077", "As 6.503 4.336 59.076", "In 2.167 2.168 60.599", "In 2.167 6.504 60.599", "In 6.503 2.168 60.599", "In 6.502 6.503 60.598"], "doped": ["Sb -0.003 2.186 0.855", "Sb -0.003 6.521 0.855", "Sb 4.333 2.185 0.855", "Sb 4.333 6.521 0.855", "Ga -0.003 0.018 2.373", "Ga -0.003 4.354 2.374", "Ga 4.333 0.018 2.373", "Ga 4.333 4.354 2.374", "Sb 2.165 0.018 3.908", "Sb 2.165 4.354 3.908", "Sb 6.501 0.018 3.908", "Sb 6.501 4.354 3.908", "Ga 2.165 2.186 5.440", "Ga 2.165 6.522 5.439", "Ga 6.501 2.186 5.440", "Ga 6.501 6.522 5.440", "Sb -0.003 2.186 6.972", "Sb -0.003 6.522 6.972", "Sb 4.333 2.186 6.972", "Sb 4.333 6.522 6.972", "Ga -0.003 0.018 8.504", "Ga -0.002 4.354 8.504", "Ga 4.333 0.018 8.505", "Ga 4.333 4.354 8.504", "Sb 2.165 0.018 10.037", "Sb 2.165 4.354 10.036", "Sb 6.501 0.018 10.036", "Sb 6.501 4.354 10.035", "Ga 2.165 2.187 11.569", "Ga 2.165 6.522 11.569", "Ga 6.501 2.187 11.568", "Ga 6.501 6.522 11.568", "Sb -0.003 2.187 13.100", "Sb -0.003 6.521 13.101", "Sb 4.334 2.187 13.101", "Sb 4.334 6.521 13.100", "Ga -0.004 0.018 14.631", "Ga -0.003 4.354 14.634", "Ga 4.335 0.018 14.631", "Ga 4.334 4.354 14.634", "Sb 2.165 0.018 16.160", "Sb 2.165 4.354 16.166", "Sb 6.501 0.018 16.165", "Sb 6.501 4.354 16.167", "Ga 2.165 2.183 17.694", "Ga 2.165 6.525 17.694", "Ga 6.501 2.185 17.699", "Ga 6.501 6.523 17.699", "Sb 0.000 2.183 19.229", "Sb -0.001 6.524 19.229", "Sb 4.330 2.183 19.229", "Sb 4.331 6.524 19.229", "Ga -0.002 0.017 20.766", "Ga 0.004 4.353 20.755", "Ga 4.333 0.017 20.766", "Ga 4.326 4.353 20.756", "Sb 2.165 0.015 22.302", "Sb 2.165 4.352 22.298", "Sb 6.501 0.016 22.299", "Sb 6.501 4.352 22.273", "Ga 2.163 2.184 23.834", "Ga 2.165 6.519 23.836", "Ga 6.501 2.197 23.816", "Ga 6.500 6.507 23.816", "Sb -0.012 2.192 25.359", "Sb -0.013 6.511 25.358", "Sb 4.340 2.193 25.357", "Sb 4.342 6.510 25.359", "Ga -0.043 0.015 26.874", "Ga -0.005 4.351 26.908", "Ga 4.375 0.016 26.871", "Ga 4.336 4.350 26.909", "Bi 2.167 0.010 28.447", "Sb 2.165 4.350 28.444", "Sb 6.501 0.015 28.448", "Sb 6.501 4.349 28.445", "Ga 2.163 2.222 30.021", "Ga 2.163 6.472 30.027", "Ga 6.499 2.185 29.987", "Ga 6.499 6.514 29.984", "Sb -0.013 2.189 31.523", "Sb -0.016 6.506 31.524", "Sb 4.340 2.190 31.522", "Sb 4.342 6.506 31.523", "In -0.005 0.012 33.272", "In -0.017 4.346 33.293", "In 4.331 0.013 33.271", "In 4.345 4.347 33.293", "As 2.163 0.012 34.794", "As 2.164 4.348 34.798", "As 6.499 0.012 34.796", "As 6.500 4.347 34.824", "In 2.162 2.179 36.321", "In 2.163 6.517 36.322", "In 6.498 2.172 36.332", "In 6.499 6.523 36.331", "As -0.003 2.177 37.844", "As -0.002 6.518 37.844", "As 4.327 2.177 37.845", "As 4.328 6.518 37.844", "In -0.002 0.012 39.367", "In -0.004 4.348 39.361", "In 4.328 0.012 39.367", "In 4.330 4.348 39.361", "As 2.163 0.012 40.887", "As 2.163 4.348 40.882", "As 6.499 0.012 40.882", "As 6.499 4.348 40.879", "In 2.163 2.181 42.402", "In 2.163 6.514 42.403", "In 6.500 2.181 42.400", "In 6.499 6.515 42.400", "As -0.005 2.181 43.920", "As -0.005 6.516 43.920", "As 4.332 2.181 43.919", "As 4.332 6.516 43.920", "In -0.005 0.013 45.438", "In -0.005 4.349 45.440", "In 4.332 0.013 45.438", "In 4.332 4.348 45.439", "As 2.164 0.013 46.956", "As 2.164 4.349 46.957", "As 6.499 0.013 46.957", "As 6.499 4.349 46.958", "In 2.164 2.181 48.476", "In 2.163 6.517 48.475", "In 6.500 2.181 48.476", "In 6.499 6.518 48.476", "As -0.004 2.182 49.994", "As -0.004 6.518 49.994", "As 4.332 2.182 49.995", "As 4.331 6.518 49.994", "In -0.004 0.014 51.513", "In -0.004 4.350 51.513", "In 4.332 0.014 51.514", "In 4.332 4.350 51.513", "As 2.164 0.015 53.032", "As 2.164 4.351 53.032", "As 6.500 0.015 53.032", "As 6.500 4.351 53.032", "In 2.164 2.183 54.551", "In 2.164 6.519 54.551", "In 6.500 2.183 54.550", "In 6.500 6.519 54.551", "As -0.004 2.184 56.070", "As -0.004 6.520 56.070", "As 4.332 2.184 56.070", "As 4.332 6.520 56.070", "In -0.003 0.016 57.588", "In -0.003 4.352 57.588", "In 4.333 0.016 57.588", "In 4.333 4.352 57.588", "As 2.165 0.017 59.112", "As 2.165 4.353 59.112", "As 6.501 0.017 59.112", "As 6.501 4.353 59.112", "In 2.165 2.185 60.633", "In 2.165 6.521 60.632", "In 6.501 2.185 60.633", "In 6.501 6.521 60.633"]}, "run_times": ["r²SCAN relaxation in our DFT code, 13 runs (160 atoms): 409 to 983 s each on 16 vCPUs (AMD EPYC).", "search of the dopant's sites with the learned potential PET-MAD (160 atoms): 119 s on 16 vCPUs (AMD EPYC).", "r²SCAN single point in our DFT code, 5 runs (160 atoms): 375 to 770 s each on 60 vCPUs (AMD EPYC, Intel Xeon).", "HSE06 single point in our DFT code, 8 runs (160 atoms): 190 to 508 s each on 60 vCPUs (Intel Xeon).", "r²SCAN single point in our DFT code, 8 runs (160 atoms): 91 to 147 s each on 16 vCPUs (AMD EPYC).", "r²SCAN band edges of a bulk crystal in our DFT code, 4 runs (2 atoms): 5 to 9 s each on 16 vCPUs (AMD EPYC).", "HSE06 band edges of a bulk crystal in our DFT code, 2 runs (2 atoms): 11 to 12 s each on 16 vCPUs (AMD EPYC)."]}